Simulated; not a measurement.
{"molecule": "Mg(NH2)(NHtBu)", "what": "The cross section and rate for the ionisation of amido(tert-butylamido)magnesium by electrons, with its polarisability, in the gas", "formula": "C4H12MgN2", "ligands": {"NH2": "amido", "NHtBu": "tert-butylamido"}, "about": "Each species is calculated as one molecule in vacuum, in its lowest form found. Molecules are chosen to fill series, and some have never been made.", "series": ["The ions of M(NH2)(NHtBu), in the gas", "The ions of Mg(NHtBu)X, in the gas", "The ions of Mg(NH2)X, in the gas"], "method": {"structure": "The lowest form found of the neutral, a singlet, from starts that the learned potential OrbMol-v2 proposed. It was relaxed in ωB97X-D3(BJ), in PySCF.", "cross_section": "The binary-encounter-Bethe (BEB) model of Kim and Rudd (Phys. Rev. A 50, 3954), a formula with no fitted constant, on the binding and kinetic energies of Hartree–Fock orbitals from PySCF 2.15.1. Those are in def2-TZVP. The level with the largest share (100%) of the orbital that ωB97X-D3(BJ)'s ion lacks is moved to ωB97M-V's vertical ionisation energy, as is any that lies above that, and the others keep Hartree–Fock's energies, which are often too deep. The rates depend strongly on those levels, so they're rougher than the peak. It's the total over all the ions that a collision gives, but leaves out excitation followed by autoionisation. Orbitals of like energies are listed together. Atoms beyond Ne have that basis uncontracted, and SBKJC core potentials, after Huo and Kim (Chem. Phys. Lett. 319, 576). Ionisation from those cores is left out.", "on_G₀W₀'s_levels": "The same sum, on ωB97X-D3(BJ)'s orbitals in that basis, with their binding energies from PySCF's G₀W₀ (density-fitted, by analytic continuation), and with no level moved. Each estimates a band of the photoelectron spectrum, without spin–orbit coupling, though beyond about 20 eV a real band often breaks up into satellites. Levels that DFT puts deeper than 40 eV only keep DFT's energies, and are marked so. A level's make-up is Löwdin's, in the free atoms' orbitals.", "dipole_and_polarisability": "ωB97M-V without its VV10 term, in PySCF, with all electrons in x2c-TZVPPall and diffuse functions. The polarisability is the electronic part alone, from the dipole in small static fields."}, "checks_against_measurements": ["On 13 measured peak cross sections of main-group molecules (etchants, CO2 and halides of Si, Ga, Ge and Sn), BEB on Hartree–Fock's levels is off by a mean of 1.54 Å² (20.6%), and it misses the limits that were set beforehand (20% in values, 50% in their differences, and 85% of those with the right sign). Its mean signed error is -9.8%, and its largest is 3.71 Å². Its differences between related molecules are 38% off, and 10 of the 11 that are clearly not zero have the right sign. On those 13, BEB on G₀W₀'s levels is off by 22.7%, and misses the limits too. On 7 more (alcohols, oxides of nitrogen and C2H2), which are too few to judge, the two are off by 12.5% and 20.6%, or 16.1% and 19.5% with a rough value for SiMe4.", "The rates, and the cross sections away from the peak, aren't checked.", "On 240 measured photoelectron bands up to 20 eV, of 50 small closed-shell molecules with no metal (matched in order), G₀W₀ is off by a mean of 0.24 eV (1.6%) and at most 1.0 eV, which passes the limit of 3% that was set beforehand. On 58 measured first bands of closed shells, many with heavy atoms, G₀W₀ is off by a mean of 0.15 eV (1.3%) and at most 0.5 eV, which passes the limit of 3% that was set beforehand. Radicals' aren't checked.", "On 16 measured polarisabilities (of hydrides, halides, three metallocenes and OsO4), ωB97M-V is off by a mean of 0.31 Å³ (3.6%), which passes the limit of 6% that was set beforehand, as do its trends. It had no case like this one, so this counts as unchecked."], "vertical_ionisation_energy_eV": {"ωB97M-V": 7.78, "PBE0-D3(BJ)": 7.54, "r²SCAN-D4": 7.31, "B2GP-PLYP-D3(BJ)": 7.76, "CCSD(T)": 7.86}, "Hartree–Fock_orbitals_[binding_eV,kinetic_eV,electrons]": [[8.9, 40.2, 2, "moved to the ionisation energy"], [9.4, 36.8, 2], [11.6, 39.5, 2], [12.7, 34.5, 4], [13.3, 35.9, 2], [13.8, 28.2, 2], [13.9, 33.8, 2], [14.5, 27.0, 2], [15.0, 26.4, 2], [15.9, 34.2, 2], [16.3, 26.4, 4], [17.0, 28.1, 2], [19.9, 36.9, 2], [25.2, 34.6, 4], [27.0, 42.7, 2], [28.6, 48.6, 2], [31.2, 41.1, 2], [305.3, 435.9, 8], [421.2, 601.9, 4]], "BEB_cross_section_Å²": {"8 eV": 0.0429, "10 eV": 0.544, "12 eV": 1.25, "15 eV": 2.95, "20 eV": 6.99, "30 eV": 12.8, "50 eV": 17.5, "70 eV": 18.5, "100 eV": 17.9, "200 eV": 14.1, "500 eV": 8.22, "1000 eV": 4.97}, "its_peak": {"eV": 72, "Å²": 18.5}, "BEB_rate_coefficient_for_Maxwellian_electrons_m³_per_s": {"kT = 2 eV": {"value": 7.3e-16, "with_the_methods'_highest_and_lowest_ionisation_energies": [7e-16, 9e-16]}, "kT = 3 eV": {"value": 4.7e-15, "with_the_methods'_highest_and_lowest_ionisation_energies": [4.6e-15, 5.3e-15]}, "kT = 5 eV": {"value": 2.7e-14, "with_the_methods'_highest_and_lowest_ionisation_energies": [2.7e-14, 2.9e-14]}, "kT = 10 eV": {"value": 1.3e-13, "with_the_methods'_highest_and_lowest_ionisation_energies": [1.3e-13, 1.4e-13]}}, "on_G₀W₀'s_levels": {"G₀W₀_levels_[binding_eV,kinetic_eV,electrons,make-up]": [[8.0, 40.9, 2, "84% N 2p"], [8.7, 37.5, 2, "98% N 2p"], [10.8, 41.0, 2, "53% N 2p, 29% C 2p"], [11.9, 35.1, 4, "61% C 2p, 24% H 1s"], [12.4, 36.0, 2, "68% N 2p"], [13.0, 35.2, 2, "40% C 2p, 32% H 1s"], [13.1, 28.9, 2, "57% C 2p, 41% H 1s"], [13.7, 27.6, 2, "60% C 2p, 34% H 1s"], [14.1, 26.8, 2, "55% C 2p, 32% H 1s"], [15.1, 35.0, 2, "64% N 2p, 34% H 1s"], [15.2, 27.1, 4, "62% C 2p, 26% H 1s"], [15.9, 28.5, 2, "52% C 2p, 25% H 1s"], [18.0, 37.9, 2, "29% C 2p, 28% H 1s"], [22.3, 35.4, 4, "48% C 2s, 33% H 1s"], [23.4, 43.8, 2, "30% N 2s, 26% C 2s"], [24.9, 49.4, 2, "63% N 2s, 32% H 1s"], [26.6, 41.2, 2, "44% C 2s, 26% N 2s"], [279.4, 435.5, 8, "99% C 1s", "DFT's"], [390.1, 601.4, 4, "100% N 1s", "DFT's"]], "BEB_cross_section_Å²": {"8 eV": 0.00379, "10 eV": 0.611, "12 eV": 1.45, "15 eV": 3.72, "20 eV": 8.38, "30 eV": 14.8, "50 eV": 19.7, "70 eV": 20.6, "100 eV": 19.8, "200 eV": 15.4, "500 eV": 8.94, "1000 eV": 5.38}, "its_peak": {"eV": 70, "Å²": 20.6}, "BEB_rate_coefficient_for_Maxwellian_electrons_m³_per_s": {"kT = 2 eV": 8.5e-16, "kT = 3 eV": 5.6e-15, "kT = 5 eV": 3.2e-14, "kT = 10 eV": 1.5e-13}, "agreement": "Its first level, at 7.98 eV, is 3% above ωB97M-V's vertical ionisation energy. Its peak is 11% above that on Hartree–Fock's levels, and its rate at kT = 3 eV is 19% above theirs."}, "in_ωB97M-V": {"dipole_moment_D": 0.46, "mean_polarisability_Å³": 14.0}, "atoms_in_ωB97X-D3(BJ)_Å": "Mg 0.000 0.000 0.000; N 1.518 1.123 -0.119; H 2.462 0.838 -0.339; H 1.538 2.124 0.015; C -0.910 -1.243 2.369; C -1.923 -1.720 1.318; C -3.333 -1.266 1.734; C -1.884 -3.256 1.239; N -1.532 -1.117 0.045; H -0.927 -0.140 2.459; H 0.114 -1.569 2.103; H -1.120 -1.646 3.371; H -3.643 -1.706 2.697; H -4.069 -1.569 0.971; H -3.371 -0.168 1.820; H -2.171 -3.727 2.194; H -0.874 -3.598 0.966; H -2.581 -3.612 0.462; H -2.166 -1.392 -0.693", "run_times": ["ωB97X-D3(BJ) relaxations of a neutral species, with its vibrations, and its single points in four functionals and with spin–orbit coupling, and its ions at that structure, its Hartree–Fock orbitals and its dipole in small fields, in PySCF (19 atoms): 650 s on 8 vCPUs (AMD EPYC).", "ωB97X-D3(BJ) single points of a neutral and its cation, with the neutral's Hartree–Fock orbitals and G0W0 levels, in PySCF (19 atoms): 76 s on 8 vCPUs (AMD EPYC)."]}